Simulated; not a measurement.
{"formula": "K5Np2F12", "space_group": "P-1", "property": "electric field gradients and quadrupole couplings", "method": {"name": "r²SCAN+U (U = 1 eV on Np)", "program": "dft", "known_error": "In our tests on 74 crystals, none a known magnet or with a U, 83 quadrupole couplings lay typically 10% from the measured ones, but small ones can be far off, and in four salts with nearly degenerate d orbitals Fe's Mössbauer splittings were mostly 1.6 to 3 times too large."}, "notes": ["The gradients are for atoms at rest. Vzz is the tensor's principal value of largest size. A coupling is the size of eQVzz/h, for the isotope's tabulated quadrupole moment Q (Stone, IAEA, INDC(NDS)-0833, 2021). A site's number counts its element's sites in the structure's order.", "Spin–orbit coupling is left out, which can move the gradients at and beside Np. In our tests it moved some heavy elements' by next to nothing, and Bi's in Bi₂Se₃ by over half.", "The gradients are those of the magnetic state, whose order, uneven filling of the orbitals or slight distortion can give a site a gradient or an asymmetry that the structure's symmetry forbids. Where it makes a site's atoms differ, the largest is given. An NQR line leaves out the hyperfine field of that order, which would split it.", "The remaining notes are on the crystal's structure and ground state.", "The ground state's moments on neptunium are the spins alone, without the orbital moments that spin–orbit coupling brings. The real moments on neptunium, and their order, may be quite different, or they may vanish.", "r²SCAN+U can choose the wrong magnetic order, or give one to a crystal that really has none."], "caution": "Some of these results are doubtful; see the notes after them.", "structure": {"cell": {"a": 6.634, "b": 7.371, "c": 8.204, "alpha": 63.97, "beta": 85.25, "gamma": 73.89}, "sites": [["K", "1a", 0, 0, 0], ["K", "2i", 0.0278, 0.7036, 0.5655], ["K", "2i", 0.4904, 0.5076, 0.2351], ["Np", "2i", 0.4871, 0.0034, 0.2498], ["F", "2i", 0.2464, 0.8211, 0.2812], ["F", "2i", 0.2504, 0.3023, 0.2075], ["F", "2i", 0.3014, 0.3336, 0.5729], ["F", "2i", 0.3183, 0.7719, 0.9073], ["F", "2i", 0.3278, 0.9341, 0.5442], ["F", "2i", 0.3361, 0.1535, 0.9433]], "relaxed_in": "r²SCAN+U (U = 1 eV on Np)", "starting_structure": "a calculated one from the Alexandria database"}, "values": {"sites": {"K1": {"Vzz_1e21_V_per_m2": -3.77, "asymmetry": 0.59, "Vzz_axis": "at 35° to its shortest bond (to F)", "isotope": "39K", "quadrupole_coupling_size_MHz": 5.5, "highest_NQR_line_MHz": 2.91}, "K2": {"Vzz_1e21_V_per_m2": -4.23, "asymmetry": 0.18, "Vzz_axis": "towards a neighbouring F", "isotope": "39K", "quadrupole_coupling_size_MHz": 6.17, "highest_NQR_line_MHz": 3.1}, "K3": {"Vzz_1e21_V_per_m2": -1.91, "asymmetry": 0.95, "Vzz_axis": "along b", "isotope": "39K", "quadrupole_coupling_size_MHz": 2.78, "highest_NQR_line_MHz": 1.59}, "Np": {"Vzz_1e21_V_per_m2": null}, "F1": {"Vzz_1e21_V_per_m2": 2.52, "asymmetry": 0.53}, "F2": {"Vzz_1e21_V_per_m2": 2.18, "asymmetry": 0.63}, "F3": {"Vzz_1e21_V_per_m2": 2.61, "asymmetry": 0.76}, "F4": {"Vzz_1e21_V_per_m2": 2.09, "asymmetry": 0.63}, "F5": {"Vzz_1e21_V_per_m2": 2.24, "asymmetry": 0.75}, "F6": {"Vzz_1e21_V_per_m2": 3.07, "asymmetry": 0.46}}}, "ground_state": {"method": "r²SCAN+U", "program": "dft", "energy_above_hull_meV_per_atom": 48, "magnetic_order": "ferromagnetic", "kind_of_order_is_decided_in_this_method": false}, "notes_on_the_results": {"notes": ["In 10²¹ V/m², Vzz comes out as −30.2 (asymmetry 0.34) at Np. That isn't given as a value, since the f shell may be partly filled, and this calculation can't be relied on for which of its orbitals are filled.", "At F1, F2, F3, F4, F5 and F6, a coarser mesh of k-points may change the gradient by up to a quarter, or by 0.04 × 10²¹ V/m² where it is small.", "Where the asymmetry is near 1, Vzz's sign and axis say little.", "The remaining notes are on the crystal's structure and ground state.", "The crystal's relaxation moved far from the starting structure.", "The crystal's relaxation began in space group C2/m with 19 atoms in the primitive cell, and didn't keep that symmetry.", "The magnetic order is undecided, since the lowest states are too close to rank with confidence.", "The electrons with a U may settle in several states, and this is the lowest that a search found in this cell. An order of f orbitals can distort a crystal far more here than it really does.", "The crystal comes out as a metal with its U, which suits insulators: a U favours moments, and an order of charges or orbitals that would open a gap can be missed."]}, "run_times": {"this_property": ["r²SCAN+U single point with electric field gradients, 2 runs (19 atoms, spin-polarised): 3.8 min (280 k-points) and 11 min (630 k-points) on 16 vCPUs (Intel Xeon)."]}}